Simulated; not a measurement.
{"material": "amorphous Zr₄₈La₂₆Si₁₄Ti₁₂ oxide", "nominal_atomic_percent": {"La": 9.06, "O": 65.16, "Si": 4.88, "Ti": 4.18, "Zr": 16.72}, "how_its_cells_were_made": "The learned potential PET-MAD-S 1.6 cooled 6 melts of about 100 atoms (starting temperature 3900 to 4300 K) at 85 to 95 K/ps, with its pressure corrected to DFT's, to 45% of their starting temperature, and then to 300 K in a few ps. VASP, in r²SCAN+rVV10 without spin, then relaxed each glass's atoms and volume at 0 K. Springs kept the hot anions from pairing. So fast a quench leaves more disorder than a real glass has, and the composition may really crystallise or unmix.", "cell": "Number 4 of 6. One cell's values scatter about the glass's.", "atoms_in_the_cell": {"La": 8, "O": 64, "Si": 5, "Ti": 5, "Zr": 16}, "structure": {"method": "A learned potential's quench, last relaxed in r²SCAN+rVV10 by our DFT code.", "cubic_cell_side_angstrom": 11.014, "positions_angstrom": {"La": [[0.75, 10.12, 1.39], [10.15, 4.54, 8.08], [10.6, 0.62, 8.41], [1.33, 5.04, 3.45], [1.6, 3.39, 10.82], [6.52, 5.3, 7.22], [5.93, 9.76, 8.38], [10.46, 7.98, 6.58]], "O": [[10.06, 9.16, 10.5], [6.44, 2.89, 6.18], [8.4, 1.54, 7.98], [7.9, 4.28, 8.95], [2.95, 2.71, 6.32], [8.08, 0.26, 2.02], [8.65, 3.08, 0.7], [4.5, 4.1, 7.71], [1.29, 0.4, 10.66], [7.79, 8.07, 9.35], [6.18, 5.05, 0.48], [1.41, 7.85, 0.31], [2.51, 7.16, 3.32], [4.53, 9.19, 6.4], [5.3, 10.63, 2.63], [4.95, 6.15, 2.67], [10.1, 2.56, 9.62], [9.29, 9.65, 8.04], [3.96, 0.29, 7.87], [6.07, 3.11, 2.75], [7.93, 7.0, 2.69], [6.6, 1.72, 0.4], [4.43, 7.11, 10.99], [3.5, 9.65, 4.15], [6.32, 0.28, 6.74], [2.81, 0.7, 2.61], [0.35, 3.66, 1.67], [10.72, 6.46, 1.96], [2.79, 5.16, 1.18], [8.86, 6.03, 6.64], [2.99, 6.49, 8.7], [0.34, 2.34, 6.91], [4.74, 0.2, 10.6], [8.83, 4.27, 3.07], [1.57, 0.55, 5.3], [8.8, 6.35, 0.1], [3.81, 8.97, 9.27], [4.31, 0.89, 5.24], [7.38, 10.91, 4.6], [3.42, 3.66, 3.33], [4.54, 6.37, 6.35], [11.0, 5.06, 10.48], [1.54, 10.23, 8.02], [6.58, 8.61, 0.77], [9.3, 8.66, 4.65], [7.01, 5.48, 4.84], [1.87, 8.53, 5.97], [9.12, 3.54, 5.91], [7.77, 10.56, 10.08], [9.85, 9.09, 2.26], [4.13, 2.81, 0.2], [9.83, 0.32, 5.89], [10.31, 6.19, 4.5], [0.98, 2.87, 4.31], [5.64, 7.05, 8.87], [10.74, 6.9, 8.57], [5.75, 8.19, 4.39], [5.77, 2.11, 9.07], [8.97, 1.75, 4.06], [2.2, 5.82, 5.71], [1.66, 4.27, 8.06], [3.14, 9.36, 1.53], [2.17, 1.88, 8.79], [10.96, 0.31, 3.34]], "Si": [[8.77, 9.33, 9.54], [4.12, 7.37, 9.41], [5.2, 1.8, 10.57], [3.68, 10.35, 2.67], [1.8, 2.76, 7.47]], "Ti": [[9.62, 7.47, 3.13], [10.96, 1.44, 4.87], [3.19, 5.36, 7.23], [6.38, 6.71, 3.62], [8.86, 5.03, 4.95]], "Zr": [[2.79, 10.84, 9.48], [6.61, 10.55, 0.92], [10.7, 7.1, 10.52], [2.86, 2.02, 4.21], [9.74, 4.71, 1.2], [8.03, 2.52, 9.75], [2.73, 10.33, 6.34], [9.15, 10.49, 3.71], [5.55, 10.25, 4.91], [7.86, 2.45, 2.44], [7.96, 1.5, 6.03], [6.82, 6.84, 10.82], [4.78, 4.27, 1.72], [3.4, 7.55, 5.11], [4.89, 2.08, 7.1], [2.97, 7.18, 1.36]]}}, "density": {"method": "The volume that VASP's r²SCAN+rVV10 gave after the learned potential's quench.", "known_error": "It was 4% from the measured density (root mean square) in 45 oxide glasses and dense films.", "g_per_cm3": 4.94}, "thermal_conductivity": {"method": "Calculated by the harmonic theory of Allen and Feldman, in r²SCAN+rVV10 without spin, by our plane-wave PAW DFT code. That relaxed the cell's atoms again at its volume, to 0.003 eV/Å, and found its force constants by perturbation theory, at 500 eV and Γ. They were interpolated to 4×4×4 wavevectors, with the long-ranged forces of the Born charges. A mode's diffusivity sums its couplings to the others by the heat flux, and we gave that sum's delta function a Gaussian's standard deviation of 1.1 meV, which is four spacings of the lower half of the modes. The modes have Bose–Einstein statistics, and the structure is frozen at every temperature. Anharmonicity, the long free paths of sound waves, any electrons' heat and a film's interfaces are left out.", "known_error": "It usually reads low, and it failed its check on films. For about 55 bulk oxide glasses at room temperature, it gave a median 0.8 of the measured value, and 0.65 to 1.1 for eight in ten. About a quarter of those were measured as diffusivities, which we multiplied by our own heat capacities. For 19 oxide and nitride films the median was 0.8 too, but that range was 0.5 to 1.6, and it predicted the changes between one laboratory's films no better than assuming none. In–Zn and In–Ga–Zn oxides read 0.45 to 0.75, and no oxide of Hf or Zr could be checked. Other temperatures are nearly unchecked, and the cold values can be much lower still, as Si₃N₄'s was at 100 K.", "at_300_k_w_per_m_k": 0.788, "along_x_y_and_z_at_300_k_w_per_m_k": [0.742, 0.845, 0.778], "by_temperature_w_per_m_k": {"100 K": 0.396, "150 K": 0.547, "200 K": 0.655, "250 K": 0.733, "300 K": 0.788, "400 K": 0.859, "500 K": 0.898, "600 K": 0.922}}, "dielectric_response": {"method": "Perturbation theory in r²SCAN+rVV10 by our DFT code, on a shifted 2×2×2 mesh, with the ions' part from the harmonic modes at Γ. One soft mode can dominate that part in a cell.", "known_error": "These weren't themselves checked against measurements. In 356 oxide cells both constants were a median 2% above those of a method in VASP, whose static constant erred by about 25% against measured oxides. That one was 1.6 to 1.8 times too high for five of nine films with much La or Zr, and only 0.4 to 0.6 of the four highest measured constants, those of Nb₂O₅, SrTa₂O₆, LaLuO₃ and a bismuth borate.", "electronic_dielectric_constant": 4.14, "static_dielectric_constant": 18.8, "mean_born_charges_e": {"La": 4.25, "O": -2.41, "Si": 3.28, "Ti": 4.59, "Zr": 5.04}}, "run_times": ["r²SCAN+rVV10 relaxation, perturbation theory with a field and Allen–Feldman sums in our DFT code (98 atoms): 404 s on 16 vCPUs (AMD EPYC)."]}